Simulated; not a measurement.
{"formula": "Sr2RhO4", "space_group": "I4_1/acd", "property": "orbital make-up of the electronic states", "method": {"name": "r²SCAN, with Löwdin's projections of the states", "program": "our DFT code", "known_error": "In our tests on 61 crystals, our DFT code and VASP agreed within 0.05 eV on a centre and 1 point on a share nine times in ten, but another choice of orbitals often changes a share by 10 to 60% of itself, and typically moves a centre by 0.1 eV, or by 0.3 for an early metal's d and 0.7 for a metal's p."}, "notes": ["Our DFT code projects the states on free atoms' orbitals, made orthogonal by Löwdin's method, and our own script averages over energy, so counts and shares are approximate.", "A shell's centre is the mean energy of the middle 80% of its filled states, over all its element's atoms, and its marks are the means around their 10% and 90% points. Its count includes its share of the bonds, so a formally empty shell has one too.", "What a shell has below the lowest energy that is counted, as in the 2s bands of N, O and F, is left out, so its count can be short.", "Energies are from the Fermi level, and states are counted down to −12 eV. A shell may have gaps between its marks, so its centre is a mean and needn't be a level. Weight in a distant band can pull a mark far out, and the centre too.", "Densities of states are of both spins, and are converged to about 5%, except beside narrow peaks and in dips. Those at the Fermi level are averaged over about 0.1 eV, so beside a steep edge they take in its tail.", "The rest of the states lies in shells that aren't named, such as most elements' outer s, or in no orbital, as between the atoms. Most metals' empty p shells aren't projected on, so their neighbours' counts and shares take in part of that weight.", "The empty d shell of Sr is projected on for the shares, and not for the counts.", "The d shell of Sr is wide enough to take in part of the neighbours' states, so its weight at the Fermi level can be too high.", "The remaining notes are on the crystal's structure and ground state.", "Without a U, r²SCAN can turn an insulating oxide or halide with moments into a metal.", "r²SCAN can give a metal moments that are too large, or that the real one lacks, and can choose the wrong order."], "caution": "The crystal's structure or ground state is in some doubt; see the notes after the results.", "structure": {"origin_choice": 2, "cell": {"a": 5.447, "c": 25.846}, "sites": [["Sr", "16d", 0, 0.25, 0.0508], ["Rh", "8a", 0, 0.25, 0.375], ["O", "16d", 0, 0.25, 0.2953], ["O", "16f", 0.2001, 0.4501, 0.125]], "relaxed_in": "r²SCAN", "starting_structure": "a calculated one from the Materials Project"}, "values": {"filled_shells": {"Rh 4d": {"electrons_per_atom": 7.0, "centre_eV": -3.51, "lower_mark_eV": -6.4, "upper_mark_eV": -0.4}, "O 2p": {"electrons_per_atom": 5.1, "centre_eV": -3.01, "lower_mark_eV": -5.7, "upper_mark_eV": -1.0}}, "states_at_the_fermi_level_per_eV_per_atom": 0.37, "mean_states_per_eV_per_atom_in_ranges_from_the_fermi_level": {"−1.5 to 0 eV": 0.5, "−0.3 to 0 eV": 0.45, "0 to 0.3 eV": 0.22, "0 to 1.5 eV": 0.13}, "shares_at_the_fermi_level_percent": {"Rh 4d": 57, "O 2p": 37, "Sr 4d": 3, "the rest": 3}, "states_at_the_fermi_level_per_eV_per_atom_of_its_element": {"Sr 4d": 0.04, "Rh 4d": 1.47, "O 2p": 0.24}}, "ground_state": {"method": "r²SCAN", "program": "our DFT code", "energy_above_hull_meV_per_atom": 0, "magnetic_order": "ferromagnetic", "kind_of_order_is_decided_in_this_method": false}, "notes_on_the_results": {"notes": ["Within 1.5 eV of the Fermi level the density of states, per eV and atom and averaged over about 0.1 eV, is highest (1.02) at −0.50 eV. It stays above half of that from −0.68 to −0.28 eV. Within 1.5 eV of the Fermi level it is lowest (0.006) at +0.80 eV.", "The remaining notes are on the crystal's structure and ground state.", "The crystal's relaxation began in space group C2/c with 28 atoms in the primitive cell, and ended within 0.03 Å of the higher symmetry of space group I4_1/acd.", "The magnetic order is undecided, since the lowest states are too close to rank with confidence.", "The ground state leaves out spin–orbit coupling, which is strong on Rh, and can change or remove the moments, and with them the order and any gap."]}, "run_times": {"this_property": ["Our DFT code, r²SCAN single point with density of states, 2 runs (28 atoms, 7×7×7 k-mesh, 13×13×13 k-mesh for the density of states, spin-polarised): 4.1 to 5.4 min each on 16 vCPUs (AMD EPYC).", "Of these, the runs added for the analysis of the shells (methods run: r²SCAN) used 86 vCPU-minutes.", "Of these, the runs added for the analysis of the Fermi level (methods run: r²SCAN) used 65 vCPU-minutes.", "A calculation may also rest on runs that weren't added for it."]}}